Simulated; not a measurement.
{"formula": "YbPdSn", "space_group": "Pnma", "property": "Mössbauer parameters", "of": {"nucleus": "119Sn"}, "method": {"name": "r²SCAN", "program": "dft", "known_error": "In our tests its isomer shifts missed 27 measured ones by 0.12 mm/s on average, and its splittings were typically a quarter off, and too large for tin(II)."}, "notes": ["The parameters are for atoms at rest. Velocities are for the γ ray of 23.87 keV. The splitting has the sign of eQVzz, for the excited level's tabulated quadrupole moment Q of −132 mb (Stone, IAEA, INDC(NDS)-0833, 2021).", "The isomer shift is against CaSnO₃ or SnO₂, from the density at the nucleus by a straight line that is fitted to the measured shifts of 27 sites. How well it ranks similar crystals hasn't been tested.", "Spin–orbit coupling is left out, which can move the gradients at and beside Yb and Sn. In our tests it moved some heavy elements' by next to nothing, and Bi's in Bi₂Se₃ by over half.", "The remaining notes are on the crystal's structure and ground state.", "r²SCAN binds trivalent Yb too weakly, by about 0.6 eV for each Yb atom beyond its usual error, and divalent YbCl₂ by 0.4, in our tests against measurement. It also puts Yb's filled 4f levels too high, which narrows the gap of a compound of divalent Yb or closes it."], "caution": "The crystal's structure or ground state is in some doubt; see the notes after the results.", "values": {"sites": {"Sn": {"isomer_shift_mm_per_s": 1.77, "quadrupole_splitting_mm_per_s": -1.12, "Vzz_1e21_V_per_m2": 13.5, "asymmetry": 0.2, "Vzz_axis": "towards a neighbouring Pd"}}}, "structure": {"cell": {"a": 7.197, "b": 4.629, "c": 7.928}, "sites": [["Yb", "4c", 0.015, 0.25, 0.1979], ["Pd", "4c", 0.2907, 0.25, 0.9075], ["Sn", "4c", 0.1824, 0.25, 0.5814]], "relaxed_in": "r²SCAN", "starting_structure": "a calculated one from the Materials Project"}, "ground_state": {"method": "r²SCAN", "program": "dft", "energy_above_hull_meV_per_atom": 0, "magnetic_order": "none"}, "notes_on_the_results": {"notes": ["By Löwdin's projections, Sn's valence shell holds 1.22 s and 2.86 p electrons, of which the p orbital along the axis of Vzz holds 0.87 electrons, and the two across it 1.00 each on average. These counts move charge from anions to cations, so they compare only between sites with like neighbours, and to about 0.03 electron. In our tests an imbalance of under 0.2 electron followed the gradient poorly. In a few test crystals an s electron was worth about +3.6 mm/s of shift, and a p electron −0.4.", "The remaining notes are on the crystal's structure and ground state.", "Learned potentials relaxed some other structures of this formula and put them higher, and DFT didn't calculate them, so one may still be lower.", "Spin–orbit coupling takes the ground state's density of states at the Fermi level from 0.91 to 2.14 per eV per atom. So large a change may come from a sharp peak, and is then unreliable."]}, "run_times": {"this_property": ["r²SCAN single point with electric field gradients, 2 runs (12 atoms): 21 s (350 k-points) and 38 s (672 k-points) on 16 vCPUs (AMD EPYC).", "r²SCAN single point (12 atoms, 350 k-points): 25 s on 16 vCPUs (AMD EPYC).", "Together these used 22 vCPU-minutes."]}}